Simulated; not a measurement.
{"formula": "BaAg(SeO3)2", "space_group": "C2/c", "property": "electric field gradients and quadrupole couplings", "method": {"name": "r²SCAN", "program": "dft", "known_error": "In our tests on 74 crystals, none a known magnet or with a U, 83 quadrupole couplings lay typically 10% from the measured ones, but small ones can be far off, and in four salts with nearly degenerate d orbitals Fe's Mössbauer splittings were mostly 1.6 to 3 times too large."}, "notes": ["The gradients are for atoms at rest. Vzz is the tensor's principal value of largest size. A coupling is the size of eQVzz/h, for the isotope's tabulated quadrupole moment Q (Stone, IAEA, INDC(NDS)-0833, 2021). A site's number counts its element's sites in the structure's order.", "The gradients are those of the magnetic state, whose order, uneven filling of the orbitals or slight distortion can give a site a gradient or an asymmetry that the structure's symmetry forbids. Where it makes a site's atoms differ, the largest is given. An NQR line leaves out the hyperfine field of that order, which would split it.", "The remaining notes are on the crystal's structure and ground state.", "r²SCAN can choose the wrong magnetic order, or give one to a crystal that really has none."], "caution": "The crystal's structure or ground state is in some doubt; see the notes after the results.", "values": {"sites": {"Ag": {"Vzz_1e21_V_per_m2": 5.56, "asymmetry": 0.46}, "Ba": {"Vzz_1e21_V_per_m2": -8.06, "asymmetry": 0.26, "isotope": "137Ba", "quadrupole_coupling_size_MHz": 46.0, "highest_NQR_line_MHz": 23.3}, "Se": {"Vzz_1e21_V_per_m2": -34.5, "asymmetry": 0.12}, "O1": {"Vzz_1e21_V_per_m2": 12.8, "asymmetry": 0.57, "Vzz_axis": "towards a neighbouring Se", "isotope": "17O", "quadrupole_coupling_size_MHz": 7.95, "highest_NQR_line_MHz": 2.26}, "O2": {"Vzz_1e21_V_per_m2": 12.4, "asymmetry": 0.67, "Vzz_axis": "towards a neighbouring Se", "isotope": "17O", "quadrupole_coupling_size_MHz": 7.65, "highest_NQR_line_MHz": 2.14}, "O3": {"Vzz_1e21_V_per_m2": 14.2, "asymmetry": 0.15, "Vzz_axis": "towards a neighbouring Se", "isotope": "17O", "quadrupole_coupling_size_MHz": 8.78, "highest_NQR_line_MHz": 2.62}}}, "structure": {"cell": {"a": 8.033, "b": 5.424, "c": 16.262, "beta": 90.53}, "sites": [["Ag", "4a", 0, 0, 0], ["Ba", "4e", 0, 0.03, 0.25], ["Se", "8f", 0.1253, 0.4959, 0.0993], ["O", "8f", 0.0113, 0.2366, 0.6041], ["O", "8f", 0.034, 0.2834, 0.4097], ["O", "8f", 0.1773, 0.4618, 0.1986]], "relaxed_in": "r²SCAN", "starting_structure": "a calculated one from the Open Quantum Materials Database"}, "ground_state": {"method": "r²SCAN", "program": "dft", "energy_above_hull_meV_per_atom": 61, "magnetic_order": "antiferromagnetic"}, "notes_on_the_results": {"notes": ["By Löwdin's projections, O1's p orbital along the axis of Vzz holds 1.41 electrons, and the two across it 1.77 each on average; O2's p orbital along the axis of Vzz holds 1.42 electrons, and the two across it 1.77 each on average; O3's p orbital along the axis of Vzz holds 1.39 electrons, and the two across it 1.78 each on average. These counts move charge from anions to cations, so they compare only between sites with like neighbours, and to about 0.03 electron. In our tests such counts followed large changes of a gradient, but not always those of about 10%.", "The remaining notes are on the crystal's structure and ground state.", "Without a U, the gap in r²SCAN of a compound with moments on an open d shell can be several times too narrow."]}, "run_times": {"this_property": ["r²SCAN single point with electric field gradients (40 atoms, 60 k-points, spin-polarised): 86 s on 16 vCPUs (AMD EPYC).", "r²SCAN single point (40 atoms, 60 k-points, spin-polarised): 2.7 min on 16 vCPUs (AMD EPYC).", "Together these used 66 vCPU-minutes."]}}